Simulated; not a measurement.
{"formula": "Ca2CdBr6", "space_group": "C2/m", "property": "effective masses", "method": {"name": "r²SCAN+rVV10 without spin–orbit coupling or phonons, as the bare bands' conductivity masses, averaged over each edge's carriers at 300 K", "program": "The DFT code and BoltzTraP2 26.3.1", "known_error": "In our tests against HSE06 with spin–orbit coupling, r²SCAN's mean masses were 8% off for the electrons of 12 semiconductors and 13% off for the holes of nine, which were mostly too light."}, "notes": ["A carrier's mass is the harmonic mean over directions.", "The distance to the next band is the least at one k-point, among the states within 0.1 eV of the edge.", "The remaining notes are on the crystal's structure and ground state.", "The gap of a halide in r²SCAN+rVV10 is typically 25 to 35% too narrow, by our tests."], "structure": {"cell": {"a": 14.457, "b": 4.135, "c": 9.541, "beta": 101.88}, "sites": [["Ca", "4i", 0.335, 0, 0.6711], ["Cd", "2a", 0, 0, 0], ["Br", "4i", 0.0233, 0, 0.2972], ["Br", "4i", 0.3062, 0, 0.3619], ["Br", "4i", 0.366, 0, 0.9802]], "relaxed_in": "r²SCAN+rVV10", "starting_structure": "a calculated one from the Alexandria database"}, "values": {"electron_mass_mₑ": 0.44, "electron_masses_by_direction_mₑ": {"along b": 0.36, "at 16° from the normal to the bc plane": 0.48, "at 16° from c": 0.5}, "electron_mass_within_layers_mₑ": 0.41, "electron_density_of_states_mass_mₑ": 0.43, "effective_density_of_conduction_states_at_300_K_per_cm3": 7e+18, "conduction_bottom_at": "Γ", "distance_to_the_next_conduction_band_eV": 1.49, "hole_mass_mₑ": 1.6, "hole_masses_by_direction_mₑ": {"at 6° from [10−1]": 0.71, "at 24° from the normal to the ab plane": 3.8, "along b": 5.2}, "hole_mass_within_layers_mₑ": 4.3, "hole_density_of_states_mass_mₑ": 2.3, "effective_density_of_valence_states_at_300_K_per_cm3": 8.5e+19, "valence_top_at": "Γ", "distance_to_the_next_valence_band_eV": 0.04}, "ground_state": {"method": "r²SCAN+rVV10", "program": "dft", "energy_above_hull_meV_per_atom": 10, "magnetic_order": "none"}, "run_times": {"this_property": ["r²SCAN+rVV10 single point with band energies, 5 runs (9 atoms, 36 k-points): from 7 s (bands at 286 k-points) to 15 s (bands at 320 k-points) on 16 vCPUs (Intel Xeon), summing to 50 s.", "r²SCAN+rVV10 single point with band energies (9 atoms, 36 k-points, bands at 22 k-points): 7 s on 4 vCPUs (Intel Xeon).", "BoltzTraP2, band interpolation and Boltzmann transport (9 atoms, 6 bands, 597 irreducible k-points): 25 s on 4 vCPUs (Intel Xeon).", "Together these used 15 vCPU-minutes."]}}